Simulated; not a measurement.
{"material": "Si₀.₂₈₁₂₅Ge₀.₇₁₈₇₅/Si₀.₈₁₂₅Ge₀.₁₈₇₅ on Si₀.₇₅Ge₀.₂₅(001)", "family": "junctions of silicon, germanium and tin", "design": {"substrate": "Si0.75Ge0.25", "face": "001", "first": "Si0.28125Ge0.71875", "second": "Si0.8125Ge0.1875"}, "junction": "Si₀.₂₈₁₂₅Ge₀.₇₁₈₇₅/Si₀.₈₁₂₅Ge₀.₁₈₇₅ on Si₀.₇₅Ge₀.₂₅(001)", "substrate": "Si0.75Ge0.25", "face": "001", "method": "VASP. Each layer is strained to the substrate's lattice and relaxed in r²SCAN+rVV10. Its band edges are HSE06's, plus the shift that spin–orbit coupling gives the valence edge in r²SCAN. A superlattice of the two, relaxed in r²SCAN, lines them up. An alloy's conduction edge is the centre of its lowest unfolded valley. Its valence edge comes from the centre of its cell's three top levels, split again by the standard three-band formula, with its parents' calculated splitting under this strain and the cell's own strength of spin–orbit coupling.", "check_against_measurements": {"summary": "Against 19 measured junctions on (001), the barrier for holes missed by 0.10 eV on average, which passed narrowly. Most were measured by only one laboratory each, 17 have pure silicon as one side, and only three differ in tin, by up to 10%. The four barriers for electrons all join silicon to alloys with at most 35% germanium, so those in germanium-rich or tin alloys are unchecked, as are junctions of germanium with its tin alloys, the (110) face and the gaps.", "properties": {"barrier for holes": {"bar": "met", "least_change_taken_as_resolved": "0.2 eV"}, "barrier for electrons": {"bar": "missed, with only four measured junctions against the six needed, though those were 0.05 eV off on average", "least_change_taken_as_resolved": "0.2 eV"}}}, "limits": "The atoms are at rest and the interfaces abrupt. Each layer is taken as coherent and uniform, whether or not it could be grown so. This method's gaps are mostly too small, by up to about 0.3 eV in cubic III–V compounds, 0.5 in cubic II–VI ones and 0.9 in ZnO, so it can close a narrow gap that is really open. Against the centre of the top levels in cells of 256 atoms, in r²SCAN without spin–orbit coupling, an alloy's valence edge was mostly within 0.04 eV, but up to 0.12 too low in alloys of very unlike anions, whose highest, partly localised level lay up to 0.18 above it. The small cell also mixes the valleys, so the conduction edge can lie 0.3 eV above the cell's lowest level, and is then uncertain by about 0.1.", "definition": "A barrier is the step in energy that a carrier meets in passing from the first layer into the second, as the mean of the superlattice's two interfaces. For electrons it is the second layer's conduction edge less the first's, and for holes the first layer's valence edge less the second's.", "barriers_eV": {"HSE06": {"electrons": -0.272, "holes": 0.477}, "HSE06 with spin–orbit coupling": {"electrons": -0.272, "holes": 0.528}}, "alignment_as_calculated": "of type II, with electrons in the second layer and holes in the first, whose edges lie 0.48 eV apart", "first_layer": {"material": "Si0.28125Ge0.71875", "cell": "one special quasirandom structure of 32 atoms", "unstrained_a_by_Vegards_law_A": 5.589, "mean_strain_in_plane_percent": -1.84, "strain_along_growth_axis_percent": 1.12, "mean_tensile_stress_in_plane_GPa": -2.9, "mean_bond_lengths_A": {"Ge–Ge": 2.422, "Si–Ge": 2.382, "Si–Si": 2.349}, "band_gap_eV": {"HSE06": 0.827, "HSE06 with spin–orbit coupling": 0.75}, "HSE06_valleys_above_conduction_edge_eV": {"Δ": [0.0, 0.0, 0.25], "X": [0.15, 0.12, 0.35], "L": [0.32, 0.33, 0.29, 0.31], "Γ": [1.13]}, "splitting_of_top_two_valence_bands_from_its_parents_under_this_strain_eV": 0.105, "small_cells_own_highest_level_above_the_valence_edge_eV": -0.004, "structure_before_relaxing": {"cell_A": [[7.758, 0.0, 0.0], [0.0, 7.758, 0.0], [0.0, 0.0, 11.375]], "symbols": ["Si", "Si", "Si", "Ge", "Ge", "Si", "Ge", "Ge", "Ge", "Ge", "Ge", "Si", "Ge", "Ge", "Ge", "Si", "Ge", "Si", "Ge", "Ge", "Ge", "Ge", "Ge", "Ge", "Si", "Ge", "Ge", "Ge", "Ge", "Ge", "Ge", "Si"], "positions_A": [[0.0, 0.0, 0.711], [1.94, 0.0, 2.133], [1.94, 1.94, 3.555], [0.0, 1.94, 4.977], [0.0, 0.0, 6.399], [1.94, 0.0, 7.82], [1.94, 1.94, 9.242], [0.0, 1.94, 10.664], [0.0, 3.879, 0.711], [1.94, 3.879, 2.133], [1.94, 5.819, 3.555], [0.0, 5.819, 4.977], [0.0, 3.879, 6.399], [1.94, 3.879, 7.82], [1.94, 5.819, 9.242], [0.0, 5.819, 10.664], [3.879, 0.0, 0.711], [5.819, 0.0, 2.133], [5.819, 1.94, 3.555], [3.879, 1.94, 4.977], [3.879, 0.0, 6.399], [5.819, 0.0, 7.82], [5.819, 1.94, 9.242], [3.879, 1.94, 10.664], [3.879, 3.879, 0.711], [5.819, 3.879, 2.133], [5.819, 5.819, 3.555], [3.879, 5.819, 4.977], [3.879, 3.879, 6.399], [5.819, 3.879, 7.82], [5.819, 5.819, 9.242], [3.879, 5.819, 10.664]]}, "structure_after_relaxing": {"cell_A": [[7.758, 0.0, 0.0], [0.0, 7.758, 0.0], [0.0, 0.0, 11.303]], "symbols": ["Si", "Si", "Si", "Ge", "Ge", "Si", "Ge", "Ge", "Ge", "Ge", "Ge", "Si", "Ge", "Ge", "Ge", "Si", "Ge", "Si", "Ge", "Ge", "Ge", "Ge", "Ge", "Ge", "Si", "Ge", "Ge", "Ge", "Ge", "Ge", "Ge", "Si"], "positions_A": [[0.005, -0.024, 0.734], [1.913, 0.012, 2.115], [1.938, 1.915, 3.488], [0.029, 1.932, 4.91], [0.03, -0.027, 6.358], [1.939, -0.012, 7.782], [1.935, 1.909, 9.172], [0.004, 1.901, 10.624], [0.009, 3.902, 0.683], [1.961, 3.865, 2.115], [1.913, 5.845, 3.523], [0.005, 5.827, 4.934], [0.004, 3.905, 6.322], [1.931, 3.891, 7.782], [1.94, 5.851, 9.223], [0.009, 5.854, 10.627], [3.876, -0.028, 0.741], [5.846, -0.012, 2.093], [5.819, 1.91, 3.491], [3.849, 1.923, 4.91], [3.848, 0.0, 6.381], [5.818, -0.008, 7.776], [5.823, 1.936, 9.195], [3.874, 1.954, 10.624], [3.869, 3.906, 0.691], [5.797, 3.892, 2.091], [5.847, 5.85, 3.528], [3.876, 5.834, 4.934], [3.876, 3.878, 6.347], [5.828, 3.888, 7.777], [5.819, 5.824, 9.246], [3.87, 5.808, 10.627]]}}, "second_layer": {"material": "Si0.8125Ge0.1875", "cell": "one special quasirandom structure of 32 atoms", "unstrained_a_by_Vegards_law_A": 5.473, "mean_strain_in_plane_percent": 0.24, "strain_along_growth_axis_percent": -0.35, "mean_tensile_stress_in_plane_GPa": 0.6, "mean_bond_lengths_A": {"Ge–Ge": 2.434, "Si–Ge": 2.391, "Si–Si": 2.359}, "band_gap_eV": {"HSE06": 1.032, "HSE06 with spin–orbit coupling": 1.007}, "HSE06_valleys_above_conduction_edge_eV": {"Δ": [0.07, 0.07, 0.0], "X": [0.16, 0.16, 0.12], "L": [0.88, 0.87, 0.87, 0.88], "Γ": [2.14]}, "splitting_of_top_two_valence_bands_from_its_parents_under_this_strain_eV": 0.022, "small_cells_own_highest_level_above_the_valence_edge_eV": 0.002, "structure_before_relaxing": {"cell_A": [[7.758, 0.0, 0.0], [0.0, 7.758, 0.0], [0.0, 0.0, 10.922]], "symbols": ["Si", "Si", "Si", "Si", "Si", "Si", "Ge", "Si", "Si", "Ge", "Si", "Si", "Si", "Si", "Si", "Si", "Si", "Ge", "Ge", "Si", "Si", "Si", "Si", "Ge", "Si", "Si", "Si", "Si", "Si", "Si", "Si", "Ge"], "positions_A": [[0.0, 0.0, 0.683], [1.94, 0.0, 2.048], [1.94, 1.94, 3.413], [0.0, 1.94, 4.778], [0.0, 0.0, 6.143], [1.94, 0.0, 7.509], [1.94, 1.94, 8.874], [0.0, 1.94, 10.239], [0.0, 3.879, 0.683], [1.94, 3.879, 2.048], [1.94, 5.819, 3.413], [0.0, 5.819, 4.778], [0.0, 3.879, 6.143], [1.94, 3.879, 7.509], [1.94, 5.819, 8.874], [0.0, 5.819, 10.239], [3.879, 0.0, 0.683], [5.819, 0.0, 2.048], [5.819, 1.94, 3.413], [3.879, 1.94, 4.778], [3.879, 0.0, 6.143], [5.819, 0.0, 7.509], [5.819, 1.94, 8.874], [3.879, 1.94, 10.239], [3.879, 3.879, 0.683], [5.819, 3.879, 2.048], [5.819, 5.819, 3.413], [3.879, 5.819, 4.778], [3.879, 3.879, 6.143], [5.819, 3.879, 7.509], [5.819, 5.819, 8.874], [3.879, 5.819, 10.239]]}, "structure_after_relaxing": {"cell_A": [[7.758, 0.0, 0.0], [0.0, 7.758, 0.0], [0.0, 0.0, 10.908]], "symbols": ["Si", "Si", "Si", "Si", "Si", "Si", "Ge", "Si", "Si", "Ge", "Si", "Si", "Si", "Si", "Si", "Si", "Si", "Ge", "Ge", "Si", "Si", "Si", "Si", "Ge", "Si", "Si", "Si", "Si", "Si", "Si", "Si", "Ge"], "positions_A": [[0.023, -0.006, 0.662], [1.932, -0.001, 2.056], [1.936, 1.916, 3.433], [0.024, 1.939, 4.801], [-0.003, -0.007, 6.13], [1.933, -0.028, 7.475], [1.914, 1.944, 8.838], [-0.024, 1.94, 10.235], [-0.023, 3.887, 0.662], [1.933, 3.879, 2.056], [1.936, 5.842, 3.432], [-0.003, 5.818, 4.776], [0.005, 3.885, 6.13], [1.933, 3.907, 7.475], [1.915, 5.815, 8.837], [0.003, 5.819, 10.209], [3.855, -0.007, 0.701], [5.825, -0.029, 2.039], [5.821, 1.964, 3.434], [3.855, 1.939, 4.803], [3.883, -0.008, 6.141], [5.827, -0.0, 7.49], [5.843, 1.936, 8.84], [3.905, 1.94, 10.239], [3.902, 3.888, 0.702], [5.825, 3.908, 2.041], [5.822, 5.796, 3.432], [3.882, 5.818, 4.777], [3.875, 3.886, 6.141], [5.827, 3.879, 7.49], [5.843, 5.823, 8.838], [3.875, 5.819, 10.209]]}}, "superlattice_before_relaxing": {"cell_A": [[7.758, 0.0, 0.0], [0.0, 7.758, 0.0], [0.0, 0.0, 33.316]], "symbols": ["Si", "Si", "Si", "Ge", "Ge", "Si", "Ge", "Ge", "Ge", "Ge", "Ge", "Si", "Ge", "Ge", "Ge", "Si", "Ge", "Si", "Ge", "Ge", "Ge", "Ge", "Ge", "Ge", "Si", "Ge", "Ge", "Ge", "Ge", "Ge", "Ge", "Si", "Si", "Si", "Si", "Ge", "Ge", "Ge", "Ge", "Si", "Ge", "Si", "Ge", "Ge", "Si", "Ge", "Ge", "Ge", "Si", "Si", "Si", "Si", "Si", "Si", "Ge", "Si", "Si", "Ge", "Si", "Si", "Si", "Si", "Si", "Si", "Si", "Ge", "Ge", "Si", "Si", "Si", "Si", "Ge", "Si", "Si", "Si", "Si", "Si", "Si", "Si", "Ge", "Si", "Si", "Si", "Si", "Si", "Ge", "Si", "Si", "Si", "Ge", "Ge", "Si", "Si", "Si", "Si", "Si"], "positions_A": [[0.005, 7.735, 0.734], [1.913, 0.012, 2.115], [1.938, 1.915, 3.488], [0.029, 1.932, 4.91], [0.03, 7.732, 6.358], [1.939, 7.746, 7.782], [1.935, 1.909, 9.172], [0.004, 1.901, 10.624], [0.009, 3.902, 0.683], [1.961, 3.865, 2.115], [1.913, 5.845, 3.523], [0.005, 5.827, 4.934], [0.004, 3.905, 6.322], [1.931, 3.891, 7.782], [1.94, 5.851, 9.223], [0.009, 5.854, 10.627], [3.876, 7.731, 0.741], [5.846, 7.746, 2.093], [5.819, 1.91, 3.491], [3.849, 1.923, 4.91], [3.848, 0.0, 6.381], [5.818, 7.75, 7.776], [5.823, 1.936, 9.195], [3.874, 1.954, 10.624], [3.869, 3.906, 0.691], [5.797, 3.892, 2.091], [5.847, 5.85, 3.528], [3.876, 5.834, 4.934], [3.876, 3.878, 6.347], [5.828, 3.888, 7.777], [5.819, 5.824, 9.246], [3.87, 5.808, 10.627], [0.005, 7.735, 12.037], [1.913, 0.012, 13.418], [1.938, 1.915, 14.791], [0.029, 1.932, 16.213], [0.009, 3.902, 11.986], [1.961, 3.865, 13.418], [1.913, 5.845, 14.826], [0.005, 5.827, 16.237], [3.876, 7.731, 12.044], [5.846, 7.746, 13.396], [5.819, 1.91, 14.794], [3.849, 1.923, 16.213], [3.869, 3.906, 11.994], [5.797, 3.892, 13.393], [5.847, 5.85, 14.83], [3.876, 5.834, 16.237], [0.023, 7.752, 17.616], [1.932, 7.758, 19.01], [1.936, 1.916, 20.388], [0.024, 1.939, 21.755], [7.755, 7.751, 23.084], [1.933, 7.731, 24.429], [1.914, 1.944, 25.792], [7.734, 1.94, 27.189], [7.735, 3.887, 17.616], [1.933, 3.879, 19.01], [1.936, 5.842, 20.386], [7.756, 5.818, 21.73], [0.005, 3.885, 23.084], [1.933, 3.907, 24.429], [1.915, 5.815, 25.791], [0.003, 5.819, 27.163], [3.855, 7.751, 17.655], [5.825, 7.729, 18.993], [5.821, 1.964, 20.388], [3.855, 1.939, 21.757], [3.883, 7.751, 23.095], [5.827, 7.758, 24.444], [5.843, 1.936, 25.794], [3.905, 1.94, 27.193], [3.902, 3.888, 17.656], [5.825, 3.908, 18.995], [5.822, 5.796, 20.387], [3.882, 5.818, 21.731], [3.875, 3.886, 23.095], [5.827, 3.879, 24.444], [5.843, 5.823, 25.792], [3.875, 5.819, 27.163], [0.023, 7.752, 28.523], [1.932, 7.758, 29.917], [1.936, 1.916, 31.295], [0.024, 1.939, 32.662], [7.735, 3.887, 28.524], [1.933, 3.879, 29.918], [1.936, 5.842, 31.294], [7.756, 5.818, 32.637], [3.855, 7.751, 28.563], [5.825, 7.729, 29.901], [5.821, 1.964, 31.296], [3.855, 1.939, 32.664], [3.902, 3.888, 28.563], [5.825, 3.908, 29.902], [5.822, 5.796, 31.294], [3.882, 5.818, 32.638]]}, "superlattice_after_relaxing": {"cell_A": [[7.758, 0.0, 0.0], [0.0, 7.758, 0.0], [0.0, 0.0, 33.316]], "symbols": ["Si", "Si", "Si", "Ge", "Ge", "Si", "Ge", "Ge", "Ge", "Ge", "Ge", "Si", "Ge", "Ge", "Ge", "Si", "Ge", "Si", "Ge", "Ge", "Ge", "Ge", "Ge", "Ge", "Si", "Ge", "Ge", "Ge", "Ge", "Ge", "Ge", "Si", "Si", "Si", "Si", "Ge", "Ge", "Ge", "Ge", "Si", "Ge", "Si", "Ge", "Ge", "Si", "Ge", "Ge", "Ge", "Si", "Si", "Si", "Si", "Si", "Si", "Ge", "Si", "Si", "Ge", "Si", "Si", "Si", "Si", "Si", "Si", "Si", "Ge", "Ge", "Si", "Si", "Si", "Si", "Ge", "Si", "Si", "Si", "Si", "Si", "Si", "Si", "Ge", "Si", "Si", "Si", "Si", "Si", "Ge", "Si", "Si", "Si", "Ge", "Ge", "Si", "Si", "Si", "Si", "Si"], "positions_A": [[0.004, 7.759, 0.719], [1.911, 0.015, 2.103], [1.938, 1.911, 3.484], [0.03, 1.93, 4.909], [0.03, 7.729, 6.358], [1.938, 7.744, 7.785], [1.935, 1.907, 9.177], [0.005, 1.899, 10.636], [0.014, 3.879, 0.675], [1.963, 3.862, 2.112], [1.912, 5.848, 3.514], [0.003, 5.828, 4.926], [0.004, 3.907, 6.321], [1.931, 3.892, 7.785], [1.939, 5.851, 9.23], [0.01, 5.855, 10.639], [3.875, 7.752, 0.723], [5.847, 7.754, 2.08], [5.819, 1.908, 3.489], [3.848, 1.922, 4.909], [3.848, -0.003, 6.381], [5.819, 7.749, 7.781], [5.823, 1.935, 9.203], [3.874, 1.953, 10.634], [3.864, 3.885, 0.679], [5.794, 3.883, 2.079], [5.847, 5.851, 3.511], [3.877, 5.833, 4.926], [3.876, 3.879, 6.346], [5.828, 3.888, 7.781], [5.819, 5.824, 9.256], [3.869, 5.808, 10.639], [0.006, 7.733, 12.052], [1.912, 0.013, 13.439], [1.94, 1.919, 14.811], [0.027, 1.938, 16.235], [0.009, 3.902, 11.998], [1.962, 3.865, 13.429], [1.913, 5.84, 14.844], [0.007, 5.822, 16.266], [3.874, 7.731, 12.059], [5.847, 7.745, 13.411], [5.818, 1.909, 14.807], [3.852, 1.925, 16.237], [3.87, 3.906, 12.004], [5.796, 3.893, 13.407], [5.847, 5.85, 14.851], [3.874, 5.833, 16.266], [0.034, 7.739, 17.621], [1.935, 7.756, 19.016], [1.937, 1.918, 20.385], [0.025, 1.941, 21.75], [7.754, 7.75, 23.076], [1.933, 7.73, 24.422], [1.914, 1.944, 25.787], [7.733, 1.941, 27.187], [7.745, 3.899, 17.613], [1.939, 3.881, 19.004], [1.94, 5.84, 20.386], [7.752, 5.817, 21.719], [0.003, 3.887, 23.078], [1.932, 3.908, 24.421], [1.914, 5.815, 25.786], [0.003, 5.82, 27.158], [3.846, 7.762, 17.65], [5.823, 7.738, 18.979], [5.821, 1.967, 20.383], [3.855, 1.94, 21.754], [3.885, 7.751, 23.09], [5.827, 7.758, 24.439], [5.845, 1.937, 25.789], [3.907, 1.943, 27.19], [3.894, 3.876, 17.625], [5.82, 3.898, 18.969], [5.819, 5.793, 20.366], [3.886, 5.818, 21.726], [3.878, 3.886, 23.091], [5.827, 3.88, 24.439], [5.844, 5.822, 25.786], [3.876, 5.818, 27.159], [0.022, 7.751, 28.519], [1.934, 7.759, 29.908], [1.936, 1.91, 31.292], [0.024, 1.909, 32.654], [7.734, 3.889, 28.521], [1.929, 3.879, 29.919], [1.934, 5.849, 31.287], [7.766, 5.851, 32.643], [3.856, 7.75, 28.557], [5.823, 7.727, 29.898], [5.821, 1.96, 31.295], [3.853, 1.953, 32.655], [3.903, 3.89, 28.567], [5.83, 3.911, 29.909], [5.824, 5.802, 31.307], [3.87, 5.804, 32.635]]}, "run_times": ["r²SCAN+rVV10 relaxation of a strained layer in VASP, 2 runs (32 atoms): 953 to 1,072 s each on 16 vCPUs (AMD EPYC).", "r²SCAN and HSE06 levels of a strained layer in VASP, 2 runs (32 atoms): 538 to 2,833 s each on 16 vCPUs (AMD EPYC).", "r²SCAN levels of a strained layer, without and with spin–orbit coupling, in VASP, 2 runs (32 atoms): 426 to 600 s each on 16 vCPUs (AMD EPYC).", "r²SCAN relaxation of the superlattice in VASP (96 atoms): 464 s on 60 vCPUs (AMD EPYC)."]}